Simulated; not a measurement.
{"formula": "Ba5P4", "space_group": "Cmce", "property": "Seebeck coefficient against doping and temperature", "of": {"carriers": "electrons"}, "method": {"name": "Boltzmann equation at a constant relaxation time, on HSE06's bands with spin–orbit coupling, as our own script fitted them to its levels and r²SCAN's", "program": "The DFT code and BoltzTraP2 26.3.1", "known_error": "In our only tests with gaps over 1 eV in r²SCAN, on three oxides and TiCoSb, whose gaps reach 2.2 eV, it fell short of all 14 measured coefficients, typically by a third. Our checks add no k-points between the lines that a note describes, so a value can occasionally be off by several times what they show, above all where many bands cross near an edge, as in a supercell."}, "notes": ["Each mass is that of one parabolic band with as many electrons and the same conductivity or Seebeck coefficient.", "The values without an axis are for grains of all orientations side by side.", "While one sign of carrier conducts, the coefficient depends on how the relaxation time changes with energy, and not on its length. The second set of values has scattering in proportion to the density of states, which in doped crystals missed measurements by more, nearly always falling short, and sometimes had the wrong sign.", "The highest power factor is sought among the dopings of 10¹⁷ to 10²¹ per cm³ that give the coefficient the carriers' own sign, and leave the Fermi level within 0.5 eV of the gap.", "Doping only moves the Fermi level in the static crystal's bands, which is crude at 10²¹ per cm³. Phonon drag and polarons are left out, and whether the crystal can be so doped or so heated isn't calculated.", "The remaining notes are on the crystal's structure and ground state.", "The gap in r²SCAN+rVV10 is typically 20 to 30% too narrow, by our tests."], "values": {"net_doping_per_cm3": [1e+18, 1e+19, 1e+20, 1e+21], "seebeck_coefficient_microvolt_per_K": {"300 K": [-702, -504, -308, -126], "600 K": [-761, -563, -364, -165], "900 K": [-777, -585, -386, -184]}, "seebeck_coefficient_with_scattering_by_density_of_states_microvolt_per_K": {"300 K": [-643, -446, -253, -107], "600 K": [-761, -563, -367, -187], "900 K": [-770, -605, -407, -212]}, "seebeck_coefficient_by_axis_microvolt_per_K": {"a": {"300 K": [null, null, null, null], "600 K": [null, null, null, null], "900 K": [null, null, null, null]}, "b": {"300 K": [-690, -492, -297, -120], "600 K": [-755, -557, -358, -161], "900 K": [-774, -580, -381, -180]}, "c": {"300 K": [-726, -527, -330, -138], "600 K": [-771, -573, -374, -172], "900 K": [-779, -588, -390, -186]}}, "conductivity_over_relaxation_time_1e18_per_ohm_m_s": {"300 K": [0.014, 0.14, 1.4, 12], "600 K": [0.01, 0.1, 1.0, 9.2], "900 K": [0.0086, 0.085, 0.85, 7.8]}, "conductivity_over_relaxation_time_by_axis_1e18_per_ohm_m_s": {"a": {"300 K": [null, null, null, null], "600 K": [null, null, null, null], "900 K": [null, null, null, null]}, "b": {"300 K": [0.023, 0.23, 2.2, 18], "600 K": [0.016, 0.16, 1.5, 14], "900 K": [0.013, 0.12, 1.2, 11]}, "c": {"300 K": [0.016, 0.16, 1.6, 15], "600 K": [0.013, 0.13, 1.3, 12], "900 K": [0.011, 0.11, 1.1, 11]}}, "undoped_seebeck_coefficient_microvolt_per_K": {"900 K": 397}, "undoped_seebeck_coefficient_with_scattering_by_density_of_states_microvolt_per_K": {"900 K": 761}, "undoped_seebeck_coefficient_by_axis_microvolt_per_K": {"a": {"900 K": null}, "b": {"900 K": 258}, "c": {"900 K": 513}}, "undoped_conductivity_over_relaxation_time_1e18_per_ohm_m_s": {"900 K": 0.001}, "undoped_conductivity_over_relaxation_time_by_axis_1e18_per_ohm_m_s": {"a": {"900 K": null}, "b": {"900 K": 0.0012}, "c": {"900 K": 0.0018}}, "undoped_carriers_of_each_sign_per_cm3": {"900 K": 3.4e+16}, "fermi_level_above_the_conduction_band_bottom_eV": {"300 K": [-0.15, -0.09, -0.03, 0.05], "600 K": [-0.36, -0.24, -0.12, 0.02], "900 K": [-0.58, -0.4, -0.22, -0.02]}, "conductivity_mass_in_electron_masses": {"300 K": [1.9, 1.9, 2.0, 2.4], "600 K": [2.7, 2.7, 2.7, 3.1], "900 K": [3.3, 3.3, 3.3, 3.6]}, "seebeck_mass_in_electron_masses": {"300 K": [5.0, 5.0, 5.0, 4.8], "600 K": [4.0, 4.0, 3.9, 3.5], "900 K": [3.1, 3.1, 3.1, 2.8]}, "highest_power_factor_over_relaxation_time_1e10_W_per_m_K2_s": {"300 K": 21, "600 K": 26, "900 K": 27}, "doping_at_that_power_factor_per_cm3": {"300 K": 5e+20, "600 K": 7e+20, "900 K": 9e+20}, "seebeck_coefficient_at_that_power_factor_microvolt_per_K": {"300 K": -173, "600 K": -192, "900 K": -195}, "gap_of_these_bands_eV": 1.52}, "structure": {"cell": {"a": 16.526, "b": 8.346, "c": 8.429}, "sites": [["Ba", "4a", 0, 0, 0], ["Ba", "16g", 0.1471, 0.1686, 0.3359], ["P", "8d", 0.1975, 0, 0], ["P", "8f", 0, 0.0977, 0.5961]], "relaxed_in": "r²SCAN+rVV10", "starting_structure": "a calculated one from the Materials Project"}, "ground_state": {"method": "r²SCAN+rVV10", "program": "dft", "energy_above_hull_meV_per_atom": 0, "magnetic_order": "none"}, "notes_on_the_results": {"notes": ["The bands are r²SCAN's, corrected by a fit to HSE06's own levels at 34 k-points. Near the edges the fit misses a point that is left out of it by about 4 meV, on average.", "The bands have a gap of 1.52 eV, against a gap of 1.14 eV in r²SCAN with spin–orbit coupling.", "Within 0.3 eV of their bottom, the conduction bands have minima at a point near k = (0, 0.46, 0.1) (2 valleys), at the zone-boundary point k = (0, 0, 0.5) (one valley, 0.04 eV higher), at the zone-boundary point k = (0.5, 0.5, 0) (one valley, 0.05 eV higher), at the zone-boundary point k = (0.5, 0.5, 0.5) (2 valleys, 0.08 eV higher) and further off at other points. Here k is in the reciprocal axes of the conventional cell. Valleys with a barrier of under 15 meV between them count as one. Where two bands cross, the interpolation can make the crossing look like a valley.", "The sums count the calculated bands' states within 1.2 eV of the band edges, with BoltzTraP2's limit on the Fermi function's argument (fd._FD_XMAX) set to 60. For the second set, our script finds the mean squared velocity at each energy in bins of 0.005 meV, on up to eight randomly shifted k-meshes.", "BoltzTraP2 interpolated the bands from 611 k-points that symmetry leaves distinct, and misses further points near the edges by about 2 meV. The crystal's lattice planes lie up to 8.4 Å apart, so each k-point near a band edge was put on a line of 12 across the zone, at right angles to those planes. As a check, the sums were repeated with lines of half as many, and with a Fourier series that is smoother from one line to the next, each time with other random shifts. That changes the given tables of Seebeck coefficients and conductivities by 3% or less, with a coefficient's size taken as at least 86 μV/K and at most 500. Any that it changes by over 5%, or doesn't give, is null, as is an axis's coefficient wherever its conductivity is. So is any mass or power factor that rests on one, or itself changes by over 10%, or whose best doping isn't settled.", "At 900 K and light doping, the undoped crystal's own electrons and holes shrink the second set's values. Those values then hang on the gap.", "The undoped values hang on the gap, and the coefficient above all on the assumption that electrons and holes have the same relaxation time. At 900 K they hold only for a perfect crystal, since a real one's defects can outnumber so few carriers. At 300 and 600 K so few carriers cross the gap that they aren't given."]}, "run_times": {"this_property": ["r²SCAN single point (18 atoms, 3×3×3 k-mesh): 12 s on 4 vCPUs (AMD EPYC).", "r²SCAN single point (18 atoms, 90 k-points): 14 s on 16 vCPUs (AMD EPYC).", "r²SCAN single point with band energies, 2 runs (18 atoms, 3×3×3 k-mesh): 9 s (bands at 47 k-points) and 15 s (bands at 37 k-points) on 16 vCPUs (AMD EPYC).", "r²SCAN single point with band energies (18 atoms, 3×3×3 k-mesh, bands at 15 k-points): 23 s on 4 vCPUs (AMD EPYC).", "r²SCAN+SOC single point with band energies, 11 runs (18 atoms, 3×3×3 k-mesh): from 15 s (bands at 4 k-points) to 4.2 min (bands at 94 k-points) on 16 vCPUs, summing to 17 min.", "Gaussian-process model of a hybrid's correction to the bands, 3 runs: 3 to 4 s each on 4 vCPUs (AMD EPYC), summing to 10 s.", "HSE06+SOC single point with band energies, 2 runs (18 atoms, 6 k-points, light settings): 3.2 min (bands at 12 k-points) and 5.1 min (bands at 18 k-points) on 32 vCPUs (AMD EPYC).", "BoltzTraP2, band interpolation and Boltzmann transport, 3 runs (18 atoms, 21 bands): from 16 s to 25 s (both of those: 611 irreducible k-points) on 4 vCPUs (AMD EPYC), summing to 63 s.", "BoltzTraP2, band interpolation and search for valleys (18 atoms, 21 bands, 240 irreducible k-points): 4 s on 4 vCPUs (AMD EPYC).", "Together these used 9.1 vCPU-hours."]}}